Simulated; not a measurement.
{"formula": "Cu2HgO", "space_group": "I4_1/amd", "property": "effective masses", "method": {"name": "r²SCAN without spin–orbit coupling or phonons, as the bare bands' conductivity masses, averaged over each edge's carriers at 300 K", "program": "The DFT code and BoltzTraP2 26.3.1", "known_error": "In our tests against HSE06 with spin–orbit coupling, r²SCAN's mean masses were 8% off for the electrons of 12 semiconductors and 13% off for the holes of nine, which were mostly too light."}, "notes": ["A carrier's mass is the harmonic mean over directions.", "The distance to the next band is the least at one k-point, among the states within 0.1 eV of the edge.", "Spin–orbit coupling on its heavy atoms can change the masses markedly.", "Coordinates of k are in the reciprocal axes of the conventional cell.", "The remaining notes are on the crystal's structure and ground state.", "r²SCAN binds monovalent Cu in oxides too weakly against divalent Cu and the metal, by about 0.1 eV for each Cu atom in our test against measurement. So it makes Cu₂O unstable against CuO and Cu, though the real one is stable.", "r²SCAN puts Cu's and Ag's filled d levels too high, so such a compound's gap is typically 0.6 to 1.1 eV too narrow, and can close."], "caution": "Some of these results are doubtful; see the notes after them.", "values": {"electron_mass_mₑ": 0.51, "electron_masses_by_direction_mₑ": {"in the ab plane": 0.61, "along c": 0.39}, "electron_density_of_states_mass_mₑ": 1.3, "effective_density_of_conduction_states_at_300_K_per_cm3": 3.8e+19, "conduction_bottom_at": "near k = (0.4, 0, 0)", "distance_to_the_next_conduction_band_eV": 0.64, "hole_mass_mₑ": 1.5, "hole_masses_by_direction_mₑ": {"in the ab plane": 1.2, "along c": 3.3}, "hole_density_of_states_mass_mₑ": 4.9, "effective_density_of_valence_states_at_300_K_per_cm3": 2.7e+20, "valence_top_at": "near k = (0.14, 0.14, 0)", "distance_to_the_next_valence_band_eV": 0.0}, "structure": {"origin_choice": 2, "cell": {"a": 5.207, "c": 10.319}, "sites": [["Cu", "8c", 0, 0, 0], ["Hg", "4b", 0, 0.25, 0.375], ["O", "4a", 0, 0.75, 0.125]], "relaxed_in": "r²SCAN", "starting_structure": "a calculated one from the Alexandria database"}, "ground_state": {"method": "r²SCAN", "program": "dft", "energy_above_hull_meV_per_atom": 45, "magnetic_order": "none"}, "notes_on_the_results": {"notes": ["HSE06 puts the valence top near k = (0.4, 0, 0), so the holes' masses may differ from these."]}, "run_times": {"this_property": ["r²SCAN single point with band energies, 2 runs (8 atoms, 75 k-points): 10 s (bands at 1 k-point) and 11 s (bands at 48 k-points) on 4 vCPUs (Intel Xeon).", "r²SCAN single point with band energies, 5 runs (8 atoms, 75 k-points): from 8 s (bands at 225 k-points) to 19 s (bands at 320 k-points) on 16 vCPUs (Intel Xeon), summing to 69 s.", "BoltzTraP2, band interpolation and Boltzmann transport (8 atoms, 4 bands, 749 irreducible k-points): 28 s on 4 vCPUs (Intel Xeon).", "Together these used 22 vCPU-minutes."]}}